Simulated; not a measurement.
{"material": "amorphous HfO₂ on 4H-SiC", "family": "amorphous insulators on GaN and silicon carbide", "design": {"channel": "4H-SiC", "host": "Hf", "guest": null, "share": 0.3, "nitrogen": 0}, "what": "one cell of amorphous HfO₂", "formula": "Hf33O66", "method": "Quenched from the melt with the learned potential PET-MAD, which also gave the vibrations, and relaxed with its cell in r²SCAN (our DFT code). The gap with vibrations is from one snapshot, so its difference from the gap at rest is noisy. A gap is at Γ. It passes over one filled level for every 20 anions, and up to as many empty ones that are spread over fewer than ten atoms. The optical permittivity is from r²SCAN in VASP.", "check_against_measurements": {"summary": "Barriers for holes were compared with 18 photoemission values from three groups, mostly of simple oxides on GaN. A change of insulator within one group's values was 0.63 eV off, against 1.03 eV for predicting no change, but among the metal oxides alone it was hardly better than predicting no change. Barriers for electrons failed the same check (1.6 eV off, no better than no change), and oxynitrides, the interface's own dipole and the other properties are unchecked.", "properties": {"barrier for holes": {"bar": "missed, with an error in a change of 0.63 eV, where 0.5 was allowed and predicting no change gives 1.03", "least_change_taken_as_resolved": "0.65 eV"}}, "failed": {"barrier for electrons": "an error in a change of 1.63 eV, against a bar of 0.50 and 1.60 for predicting no change"}}, "caveats": ["The hybrid's gaps of these glasses can miss those of real films by about 2 eV either way. Silica's is 9.9 eV against a measured 8.9 (Afanas'ev and Stesmans, 2000), and MgO's barriers on GaN are 2.3 eV for holes and 0.1 for electrons, against a measured 1.2 and 2.8 (Supardan and colleagues, 2019)."], "caution": "Some of these results are doubtful; see the notes after them.", "quench_ps": 14.1, "partly_crystallised": false, "density_g_cm3": 8.432, "optical_permittivity_zz": 3.938, "gap_ev": {"r2scan": 4.875, "hse06": 5.989, "dielectric_dependent_pbe0": 6.788, "dielectric_dependent_pbe0_with_vibrations": 6.425}, "cations": {"Hf": {"anions_around": 6.212, "median_bond_angstrom": 2.099}}, "largest_force_left_ev_angstrom": 0.029, "structure_from_learned_potential": {"lattice_angstrom": [[11.049, 0.0, 0.0], [0.0, 11.049, 0.0], [0.0, 0.0, 11.049]], "sites_fractional": [["O", 0.0981, 0.6931, 0.7293], ["Hf", 0.8862, 0.6875, 0.0933], ["Hf", 0.3665, 0.9858, 0.0929], ["O", 0.0269, 0.7678, 0.9889], ["O", 0.9843, 0.0948, 0.5623], ["O", 0.6139, 0.9623, 0.6083], ["O", 0.9457, 0.5013, 0.4668], ["Hf", 0.6356, 0.2105, 0.1492], ["O", 0.8117, 0.9681, 0.4363], ["O", 0.7887, 0.7943, 0.9537], ["Hf", 0.9487, 0.2672, 0.5042], ["O", 0.7682, 0.3387, 0.1168], ["O", 0.0083, 0.5423, 0.0491], ["O", 0.6033, 0.6792, 0.515], ["O", 0.3127, 0.2764, 0.3462], ["Hf", 0.2573, 0.8776, 0.3534], ["O", 0.1203, 0.4652, 0.7851], ["O", 0.164, 0.4801, 0.3102], ["Hf", 0.9886, 0.5335, 0.6604], ["O", 0.6952, 0.0722, 0.0513], ["O", 0.7584, 0.3963, 0.8656], ["Hf", 0.0847, 0.1696, 0.9747], ["O", 0.5343, 0.5728, 0.9298], ["O", 0.5093, 0.2114, 0.5043], ["Hf", 0.4963, 0.5282, 0.5595], ["O", 0.4028, 0.3305, 0.8425], ["O", 0.7652, 0.1954, 0.5866], ["O", 0.5431, 0.3368, 0.037], ["Hf", 0.4238, 0.1344, 0.3524], ["O", 0.4495, 0.1582, 0.1579], ["Hf", 0.7824, 0.7114, 0.7844], ["Hf", 0.2258, 0.3225, 0.7654], ["O", 0.6183, 0.222, 0.793], ["O", 0.3685, 0.8323, 0.5036], ["O", 0.6007, 0.3584, 0.2727], ["O", 0.0202, 0.7206, 0.2268], ["O", 0.8381, 0.2715, 0.3682], ["Hf", 0.7767, 0.5956, 0.4566], ["O", 0.7699, 0.5578, 0.0368], ["O", 0.3491, 0.3789, 0.619], ["O", 0.3945, 0.6465, 0.6545], ["Hf", 0.2316, 0.3899, 0.4725], ["Hf", 0.2343, 0.7525, 0.6252], ["O", 0.7702, 0.6049, 0.2658], ["O", 0.2187, 0.1609, 0.1228], ["Hf", 0.1556, 0.3097, 0.2199], ["Hf", 0.6723, 0.275, 0.4249], ["O", 0.0173, 0.2962, 0.1066], ["Hf", 0.8023, 0.2468, 0.7674], ["Hf", 0.5786, 0.414, 0.8722], ["O", 0.9162, 0.3607, 0.6626], ["Hf", 0.08, 0.8927, 0.1074], ["O", 0.0878, 0.2776, 0.3853], ["O", 0.158, 0.5567, 0.5443], ["Hf", 0.1043, 0.6212, 0.9009], ["O", 0.3879, 0.1009, 0.9389], ["O", 0.1815, 0.9317, 0.676], ["O", 0.9082, 0.7262, 0.4324], ["O", 0.6604, 0.453, 0.4771], ["O", 0.2781, 0.6613, 0.9211], ["Hf", 0.2891, 0.0027, 0.8168], ["Hf", 0.0766, 0.6333, 0.3844], ["O", 0.6002, 0.7419, 0.7676], ["Hf", 0.8132, 0.9758, 0.9686], ["O", 0.9404, 0.2582, 0.8952], ["Hf", 0.9187, 0.8761, 0.3348], ["O", 0.9749, 0.0307, 0.0295], ["Hf", 0.7897, 0.9989, 0.6099], ["Hf", 0.4444, 0.7232, 0.8894], ["O", 0.1331, 0.7909, 0.4755], ["Hf", 0.3465, 0.5496, 0.2501], ["Hf", 0.5175, 0.8139, 0.6122], ["Hf", 0.4831, 0.2447, 0.6784], ["O", 0.2657, 0.053, 0.4444], ["O", 0.0778, 0.9505, 0.2921], ["O", 0.8151, 0.063, 0.8042], ["O", 0.1954, 0.9749, 0.9731], ["Hf", 0.8909, 0.4048, 0.0042], ["O", 0.8657, 0.8711, 0.1599], ["O", 0.9208, 0.5886, 0.8331], ["Hf", 0.3666, 0.2703, 0.0245], ["O", 0.4074, 0.9671, 0.2784], ["O", 0.1423, 0.2812, 0.5995], ["O", 0.5639, 0.423, 0.6887], ["O", 0.256, 0.6912, 0.3121], ["Hf", 0.1627, 0.0886, 0.5883], ["O", 0.5049, 0.5947, 0.1883], ["O", 0.3035, 0.4058, 0.139], ["O", 0.3891, 0.4951, 0.4165], ["O", 0.8397, 0.8482, 0.6956], ["O", 0.6147, 0.1338, 0.3158], ["O", 0.8156, 0.604, 0.6361], ["O", 0.1468, 0.1426, 0.7956], ["Hf", 0.6554, 0.5012, 0.1713], ["O", 0.3822, 0.8527, 0.756], ["O", 0.3399, 0.1312, 0.6863], ["O", 0.4546, 0.8589, 0.0053], ["O", 0.2027, 0.3101, 0.9455], ["O", 0.2482, 0.8643, 0.163]]}, "structure_after_r2scan": {"lattice_angstrom": [[10.996, 0.099, 0.033], [0.099, 10.984, -0.094], [0.033, -0.094, 11.327]], "sites_fractional": [["O", 0.1081, 0.6919, 0.7241], ["Hf", 0.9023, 0.6892, 0.0751], ["Hf", 0.364, 0.9904, 0.0925], ["O", 0.0502, 0.7697, 0.9937], ["O", 0.9819, 0.0984, 0.5639], ["O", 0.6195, 0.9649, 0.6001], ["O", 0.937, 0.4831, 0.474], ["Hf", 0.632, 0.2115, 0.1515], ["O", 0.8157, 0.9621, 0.431], ["O", 0.7994, 0.8043, 0.9426], ["Hf", 0.9436, 0.2769, 0.5028], ["O", 0.7654, 0.3363, 0.1219], ["O", 0.0166, 0.5383, 0.0275], ["O", 0.602, 0.6763, 0.522], ["O", 0.314, 0.2732, 0.3466], ["Hf", 0.2557, 0.8735, 0.3494], ["O", 0.1217, 0.4634, 0.7827], ["O", 0.1615, 0.4717, 0.3168], ["Hf", 0.988, 0.5325, 0.6634], ["O", 0.6931, 0.0756, 0.0485], ["O", 0.7612, 0.3998, 0.8745], ["Hf", 0.0878, 0.1732, 0.9736], ["O", 0.5489, 0.5838, 0.9253], ["O", 0.5074, 0.2055, 0.5054], ["Hf", 0.493, 0.5275, 0.5651], ["O", 0.4048, 0.3335, 0.8448], ["O", 0.7631, 0.2009, 0.5871], ["O", 0.5424, 0.3411, 0.0382], ["Hf", 0.4244, 0.1296, 0.3525], ["O", 0.4471, 0.1595, 0.1572], ["Hf", 0.7858, 0.7239, 0.7753], ["Hf", 0.2305, 0.3194, 0.7675], ["O", 0.6218, 0.2282, 0.7923], ["O", 0.3711, 0.8327, 0.4984], ["O", 0.5975, 0.3583, 0.2778], ["O", 0.9923, 0.6871, 0.2328], ["O", 0.835, 0.2641, 0.3698], ["Hf", 0.7711, 0.5874, 0.4656], ["O", 0.7792, 0.5597, 0.0582], ["O", 0.3527, 0.3796, 0.6201], ["O", 0.3937, 0.6538, 0.6548], ["Hf", 0.2324, 0.386, 0.4776], ["Hf", 0.2363, 0.7638, 0.6238], ["O", 0.7341, 0.5989, 0.2939], ["O", 0.2152, 0.1539, 0.1236], ["Hf", 0.1548, 0.3006, 0.2276], ["Hf", 0.6679, 0.2706, 0.4247], ["O", 0.0203, 0.2982, 0.1101], ["Hf", 0.8061, 0.2511, 0.769], ["Hf", 0.5796, 0.4172, 0.875], ["O", 0.92, 0.3597, 0.6704], ["Hf", 0.0785, 0.9077, 0.103], ["O", 0.0881, 0.2711, 0.3917], ["O", 0.1469, 0.5446, 0.5425], ["Hf", 0.115, 0.6218, 0.8903], ["O", 0.3869, 0.1044, 0.9409], ["O", 0.1824, 0.9377, 0.6773], ["O", 0.9074, 0.7156, 0.4392], ["O", 0.6551, 0.444, 0.4891], ["O", 0.2887, 0.659, 0.9058], ["Hf", 0.2906, 0.0096, 0.8175], ["Hf", 0.0737, 0.6266, 0.3878], ["O", 0.6024, 0.7536, 0.7618], ["Hf", 0.8133, 0.9858, 0.9587], ["O", 0.9401, 0.2581, 0.9001], ["Hf", 0.9114, 0.8572, 0.3269], ["O", 0.9708, 0.0397, 0.0243], ["Hf", 0.7971, 0.0035, 0.5999], ["Hf", 0.4509, 0.7292, 0.8801], ["O", 0.1372, 0.7846, 0.4755], ["Hf", 0.3415, 0.5398, 0.2568], ["Hf", 0.5187, 0.8201, 0.6087], ["Hf", 0.4886, 0.2478, 0.6772], ["O", 0.2606, 0.0496, 0.4443], ["O", 0.0715, 0.9305, 0.2931], ["O", 0.8169, 0.0668, 0.7996], ["O", 0.1934, 0.9824, 0.9695], ["Hf", 0.8908, 0.4006, 0.0136], ["O", 0.8803, 0.8695, 0.1506], ["O", 0.9267, 0.6096, 0.8286], ["Hf", 0.3685, 0.2737, 0.0234], ["O", 0.4045, 0.9653, 0.2752], ["O", 0.1476, 0.2794, 0.6026], ["O", 0.5609, 0.43, 0.6975], ["O", 0.2451, 0.6876, 0.3027], ["Hf", 0.1599, 0.0909, 0.5871], ["O", 0.4916, 0.5863, 0.1831], ["O", 0.2968, 0.3979, 0.1453], ["O", 0.385, 0.4972, 0.4229], ["O", 0.8475, 0.8537, 0.6837], ["O", 0.6121, 0.1313, 0.3123], ["O", 0.8128, 0.6013, 0.6414], ["O", 0.1462, 0.1458, 0.7968], ["Hf", 0.6509, 0.5012, 0.1784], ["O", 0.3867, 0.8626, 0.751], ["O", 0.3431, 0.1379, 0.6933], ["O", 0.4497, 0.8636, 0.9974], ["O", 0.2046, 0.3116, 0.9452], ["O", 0.2451, 0.8717, 0.1605]]}, "notes_on_the_results": {"known_limit": "Against 12 measured cases on GaN and SiC, ten of this method's conduction edges were within about 0.8 eV, as often high as low. MgO's was about 3 eV too low, and that of an oxide of Al and Ti 1.5 eV too high. So a change in the barrier for electrons between insulators was no better than predicting none. "}, "run_times": ["r²SCAN and HSE06 on the channel's crystal in our DFT code (8 atoms): 8 s on 16 vCPUs (Intel Xeon).", "melt, quench and vibrations of the glass with PET-MAD, 6 runs (99 atoms): 858 to 1,550 s each on 4 vCPUs (AMD EPYC, Intel Xeon).", "r²SCAN relaxation of the glass in our DFT code, 6 runs (99 atoms): 121 to 575 s each on 16 vCPUs (AMD EPYC, Intel Xeon).", "levels of the glass in our DFT code, once with HSE06 and twice with dielectric-dependent PBE0, 6 runs (99 atoms): 457 to 883 s each on 16 vCPUs (AMD EPYC, Intel Xeon).", "melt and quench of the insulator on the channel with PET-MAD, 10 runs (273 atoms): 792 to 1,488 s each on 16 vCPUs (AMD EPYC, Intel Xeon).", "r²SCAN relaxation of the stack in our DFT code, 10 runs (369 atoms): 219 to 499 s each on 16 vCPUs (AMD EPYC)."]}